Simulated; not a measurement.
{"formula": "La3SbN", "space_group": "P6_3/mmc", "property": "magnetic ground state among collinear orders", "method": {"name": "r²SCAN+rVV10", "program": "dft", "known_error": "On metals with no moment on V to Ni or in an f shell in our tests, it told rightly whether a magnet has a net moment or is an antiferromagnet in 4 of 7, gave moments to 7 of 18 that have no magnetic order, and made weak magnets' moments several times too large. Its competing phases and elements may have used one too. Put on one zero, their energies agreed within 0.13 meV per atom in nine of ten, but about one magnetic run in fifty ended in another state."}, "notes": ["The moments are spins alone, and a site's is that within a sphere whose radius is about 0.4 of its atom's shortest bond.", "The values with spin–orbit coupling rest on a further run, with no atom moved and the spins started along c. All the others leave it out."], "caution": "Some of these results are doubtful; see the notes after them.", "values": {"magnetic_order": "ferromagnetic", "kind_of_order_is_decided_in_this_method": false, "net_moment_μB_per_formula_unit": 0.55, "magnetisation_T": 0.05, "site_moments_μB": {"La": 0.05}, "spin_polarisation_at_fermi_level_percent": -32, "with_spin_orbit": {"net_spin_moment_μB_per_formula_unit": 0.58}, "without_it_on_the_same_k_points": {"net_spin_moment_μB_per_formula_unit": 0.58}, "list_of_orders": [{"order": "parallel spins", "energy_meV_per_magnetic_atom": 0}, {"order": "no moments", "energy_meV_per_magnetic_atom": 3.3}]}, "structure": {"cell": {"a": 7.067, "c": 5.951}, "sites": [["La", "6h", 0.8347, 0.6694, 0.25], ["Sb", "2c", "1/3", "2/3", 0.25], ["N", "2a", 0, 0, 0]], "relaxed_in": "r²SCAN+rVV10", "starting_structure": "a calculated one from the Alexandria database"}, "ground_state": {"method": "r²SCAN+rVV10", "program": "dft", "energy_above_hull_meV_per_atom": 20}, "notes_on_the_results": {"notes": ["By their coarse meshes of k-points, the list's energies can be several meV off.", "The polarisation is averaged over about 0.1 eV, and is negative since it favours the minority spin.", "The magnetic order is undecided, since a rougher run with opposed spins, which are slight within the atomic spheres, ended near or below parallel spins and wasn't followed up. The values are for the lowest of the other states. The pairs that N bridges at over 140° are La–N–La at 5.02 Å (180°). DFT often gives a metal weak moments that the real one lacks, so this one's may not be real.", "No state is clearly lower than this one, of those found from seven collinear starts. The list's distances and energies, per La, are from rougher runs with fewer k-points, on the structure relaxed from parallel spins. With the two compared states relaxed and with the full k-points, the best other state lies 5.7 meV per La higher. Most of the moment lies outside the spheres of the atoms that count as magnetic, so these energies aren't couplings between those atoms' spins. One rougher run, whose opposed spins are slight within the atomic spheres, ended 1.6 meV per La above parallel spins, and isn't counted among the other states. So parallel spins may lead by less or not at all."]}}